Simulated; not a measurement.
{"material": "amorphous Hf₀.₇Ga₀.₃O₁.₈₅ on Ga₂AsP", "family": "amorphous insulators on silicon, germanium and other cubic channels", "design": {"channel": "Ga2AsP", "host": "Hf", "guest": "Ga", "share": 0.3, "nitrogen": 0}, "what": "band alignment of amorphous Hf₀.₇Ga₀.₃O₁.₈₅ and Ga₂AsP(001), as the mean of 10 stacks", "method": "A stack is periodic, with two abrupt interfaces on Ga₂AsP(001), and has no native oxide, interlayer, hydrogen or fixed charge. Both of the channel's faces end in Ga. The insulator has just enough extra anions to take the electrons of the faces' cut bonds. The channel is an unstrained, ordered cell of eight atoms, and not a random alloy. The insulator was melted and quenched between the faces by the learned potential PET-MAD, with every mass set to 25 u, under restraints that keep the channel whole, its back bonds free of anions, the anions apart and the film unpolarised. Then r²SCAN relaxed it for up to about eight steps at one k-point, with the channel's inner planes held, and lined up the two sides by the potentials at their atoms. The insulator's edges are medians over 6 cells of the glass alone, which PET-MAD quenched and r²SCAN relaxed. They are from PBE0 with 1/ε∞ of exact exchange, in one snapshot of PET-MAD's zero-point and 300 K vibrations. The channel's edges are HSE06's at r²SCAN's lattice, with the valence edge raised as spin–orbit coupling raises r²SCAN's. The code is our DFT code, but for the channel's lattice and spin–orbit shift and the glass's ε∞, which are VASP's. The optical permittivity is from r²SCAN in VASP.", "check_against_measurements": {"summary": "This method failed its check, against internal photoemission from one group on 12 channels and photoemission from seven groups on silicon. Between channels, a change in the insulator's conduction edge over the channel's valence edge was 0.68 eV off (root mean square), where 0.5 was allowed and predicting no change gives 0.70. A change of insulator was 0.69 eV off for electrons, against 0.64, and 0.87 for holes, against 0.92. Without silica, both were about twice as far off as predicting no change. Against internal photoemission, the conduction edges of insulators other than silica lay 0.5 eV too low on silicon, on average, and 0.5 eV too high on germanium. Barriers for holes were 0.7 eV too high on average, and Al₂O₃'s and HfO₂'s on silicon 0.9 to 2.3 eV too high. Nine of the alloy channels weren't compared, SiGe among them. The channel's gap, which the barrier for electrons subtracts, is unchecked, as are the density, the permittivity and the bonds.", "properties": {}}, "caveats": ["The potential feels no long-range field, and it sets where the ions near the interface end up, and so the interface's dipole. Melting eight pairs again in r²SCAN moved their mean barriers by up to 0.7 eV, and the standard errors leave that out.", "A stack has a gap if r²SCAN gives it over 0.3 eV at its one k-point. The others are averaged in, and the mean is unsound if they are the majority.", "By our own rule, a cell is partly crystallised if its cations' strongest Bragg peak is over half a perfect crystal's. Glassy ones have 0.15 to 0.4 of it, and some lie between.", "The hybrid's gaps of these glasses can miss those of real films by about 2 eV either way. Silica's is 9.9 eV against a measured 8.9 (Afanas'ev and Stesmans, 2000)."], "percent_of_stacks_with_a_gap": 100.0, "channel_gap_ev": 1.815, "values": {"electron_barrier_ev": 1.272, "hole_barrier_ev": 2.881, "insulator_gap_ev": 5.968, "density_g_cm3": 7.637, "optical_permittivity": 3.803}, "standard_errors_of_sampling": {"electron_barrier_ev": 0.082, "hole_barrier_ev": 0.084, "insulator_gap_ev": 0.044, "density_g_cm3": 0.158, "optical_permittivity": 0.073}, "standard_deviation_between_stacks_ev": 0.184, "with_the_glass_edges_from": {"r2scan": {"electron_barrier_ev": 0.576, "hole_barrier_ev": 1.854}, "hse06": {"electron_barrier_ev": 0.941, "hole_barrier_ev": 2.574}, "dielectric_dependent_pbe0_at_rest": {"electron_barrier_ev": 1.331, "hole_barrier_ev": 3.047}}, "partly_crystallised_but_counted_with_the_rest": {"stacks": "0 of 10", "cells_of_the_glass": "0 of 6"}, "definitions": "The barrier for holes is the channel's valence edge less the insulator's, and that for electrons is the insulator's conduction edge less the channel's. By our own rule, the glass's valence edge passes over one filled level for every 20 anions, which in oxides usually puts it 0.2 to 0.7 eV under the highest, and with nitrogen can put it further. Its conduction edge passes over up to as many empty levels that are spread over fewer than ten atoms.", "run_times": ["r²SCAN and HSE06 on the channel's crystal in our DFT code (8 atoms): 49 s on 16 vCPUs (AMD EPYC).", "melt, quench and vibrations of the glass with PET-MAD, 6 runs (114 atoms): 1,248 to 3,515 s each on 4 vCPUs (AMD EPYC, Intel Xeon).", "r²SCAN relaxation of the glass in our DFT code, 6 runs (114 atoms): 141 to 385 s each on 16 vCPUs (AMD EPYC).", "levels of the glass in our DFT code, once with HSE06 and twice with dielectric-dependent PBE0, 6 runs (114 atoms): 635 to 1,113 s each on 16 vCPUs (AMD EPYC, Intel Xeon).", "melt and quench of the insulator on the channel with PET-MAD, 10 runs (231 atoms): 553 to 1,708 s each on 16 vCPUs (AMD EPYC, Intel Xeon).", "r²SCAN relaxation of the stack in our DFT code, 10 runs (231 atoms): 288 to 601 s each on 16 vCPUs (AMD EPYC, Intel Xeon)."]}